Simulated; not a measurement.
{"formula": "C8H20Br2CoO6", "space_group": "P-1", "property": "effective masses", "method": {"name": "r²SCAN+rVV10 without spin–orbit coupling or phonons, as the bare bands' conductivity masses, averaged over each edge's carriers at 300 K", "program": "The DFT code and BoltzTraP2 26.3.1", "known_error": "We have no test on magnets or on bands as narrow as its electrons' and holes', whose masses depend strongly on the functional, and whose real carriers often hop as small polarons."}, "notes": ["A carrier's mass is the harmonic mean over directions.", "The distance to the next band is the least at one k-point, among the states within 0.1 eV of the edge.", "A density-of-states mass is that of one band with both spins which would hold as many carriers.", "The moments are held in their order, which a real crystal may have lost at 300 K. Another order, even of nearly the same energy, can halve or double a heavy mass.", "Values are capped at 50 mₑ. A heavier mass is only rough, and the interpolation's noise can make it far too light.", "Coordinates of k are in the reciprocal axes of the conventional cell.", "The remaining notes are on the crystal's structure and ground state.", "Without a U, the gap in r²SCAN+rVV10 of a compound with moments on an open d shell can be several times too narrow.", "r²SCAN+rVV10 can choose the wrong magnetic order, or give one to a crystal that really has none."], "caution": "Some of these results are doubtful; see the notes after them.", "structure": {"cell": {"a": 5.716, "b": 6.86, "c": 10.062, "alpha": 99.77, "beta": 102.04, "gamma": 111.76}, "sites": [["Co", "1a", 0, 0, 0], ["H", "2i", 0.1609, 0.2516, 0.7913], ["H", "2i", 0.1609, 0.4851, 0.9023], ["H", "2i", 0.2343, 0.6306, 0.3586], ["H", "2i", 0.2665, 0.9549, 0.2347], ["H", "2i", 0.2637, 0.7418, 0.5379], ["H", "2i", 0.3023, 0.1053, 0.6065], ["H", "2i", 0.3024, 0.2507, 0.4748], ["H", "2i", 0.3539, 0.5693, 0.1493], ["H", "2i", 0.4533, 1.0007, 0.1381], ["H", "2i", 0.4921, 0.3969, 0.2153], ["C", "2i", 0.2729, 0.3886, 0.8852], ["C", "2i", 0.332, 0.7779, 0.447], ["C", "2i", 0.3713, 0.1373, 0.5151], ["C", "2i", 0.4645, 0.4722, 0.1297], ["O", "2i", 0.2495, 0.9374, 0.4042], ["O", "2i", 0.2673, 0.9366, 0.1356], ["O", "2i", 0.3109, 0.2977, 0.0028], ["Br", "2i", 0.0981, 0.817, 0.7875]], "relaxed_in": "r²SCAN+rVV10", "starting_structure": "a measured one from the Crystallography Open Database"}, "values": {"electron_mass_mₑ": "over 50", "electron_masses_by_direction_mₑ": {"at 5° from b": 32, "at 19° from the normal to the bc plane": "over 50", "normal to the ab plane": "over 50"}, "electron_density_of_states_mass_mₑ": 13, "effective_density_of_conduction_states_at_300_K_per_cm3": 1.2e+21, "conduction_bottom_at": "zone-boundary point k = (0.5, −0.5, 0)", "distance_to_the_next_conduction_band_of_its_spin_eV": 1.03, "distance_to_the_conduction_bottom_of_the_other_spin_eV": 2.65, "hole_mass_mₑ": 20, "hole_masses_by_direction_mₑ": {"at 17° from the normal to the bc plane": 12, "at 2° from b": 14, "normal to the ab plane": "over 50"}, "hole_density_of_states_mass_mₑ": 7.0, "effective_density_of_valence_states_at_300_K_per_cm3": 4.7e+20, "valence_top_at": "zone-boundary point k = (0.5, −0.5, 0)", "distance_to_the_next_valence_band_of_its_spin_eV": 0.08, "distance_to_the_valence_top_of_the_other_spin_eV": 0.49}, "ground_state": {"method": "r²SCAN+rVV10", "program": "dft", "energy_above_hull_meV_per_atom": 161, "magnetic_order": "ferromagnetic", "kind_of_order_is_decided_in_this_method": false}, "notes_on_the_results": {"notes": ["Electrons, whose edge lies at the zone-boundary point k = (0.5, −0.5, 0): 32.3 mₑ at 5° from b, 200 at 19° from the normal to the bc plane and 6100 normal to the ab plane, with a harmonic mean of 83. Their density-of-states mass, that of one band with both spins which would hold as many carriers as all their valleys do, is 13.2 mₑ. At the edge's own wavevector, the next band of its spin lies 1.06 eV higher. Among the states within 0.1 eV of the edge, that vertical distance falls to about 1.03 eV. The other spin's edge lies about 2.65 eV higher.", "Holes, whose edge lies at the zone-boundary point k = (0.5, −0.5, 0): 12.4 mₑ at 17° from the normal to the bc plane, 14.4 at 2° from b and 4700 normal to the ab plane, with a harmonic mean of 20.0. Their density-of-states mass, that of one band with both spins which would hold as many carriers as all their valleys do, is 7.03 mₑ. At the edge's own wavevector, the next band of its spin lies 0.27 eV lower. Among the states within 0.1 eV of the edge, that vertical distance falls to about 0.08 eV. The other spin's edge lies about 0.49 eV lower.", "The gap of these bands, 1.83 eV, is well under HSE06's, 4.62, but HSE06 can overstate the gaps of such compounds, so either may be the nearer.", "The remaining notes are on the crystal's structure and ground state.", "The magnetic order is undecided, since the lowest states are too close to rank with confidence."]}, "run_times": {"this_property": ["r²SCAN+rVV10 single point with band energies, 4 runs (37 atoms, 140 k-points, spin-polarised): from 31 s (bands at 31 k-points) to 69 s (bands at 320 k-points) on 16 vCPUs (AMD EPYC), summing to 3.4 min.", "BoltzTraP2, band interpolation and Boltzmann transport (37 atoms, 4 bands, 93 irreducible k-points): 2 s on 4 vCPUs (AMD EPYC).", "Together these used 55 vCPU-minutes."]}}